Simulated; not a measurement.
{"formula": "NaInSe2", "space_group": "R-3m", "property": "refractive index and optical absorption", "method": {"name": "r²SCAN by independent particles, moved to HSE06's gap, without excitons, local fields, phonons or spin–orbit coupling", "program": "dft", "known_error": "In our tests on 54 crystals with direct gaps over 1.2 eV, it missed the refractive index measured below the gap by 3% on average, while Abbe numbers were about a quarter too high, and absorption near the edge was often only half the measured."}, "notes": ["The onsets share the error of HSE06's gap. In our tests on 150 semiconductors to which it gave 1 to 4 eV, HSE06 missed the measured gap by 0.3 eV on average, and was up to about 1 eV too narrow in ionic ones.", "Coordinates of k are in the reciprocal axes of the conventional cell.", "The remaining notes are on the crystal's structure and ground state.", "The gap in r²SCAN is typically 20 to 30% too narrow, by our tests."], "values": {"refractive_index_at_long_wavelengths": 2.57, "electronic_permittivity": 6.59, "refractive_index_at_589_nm": 2.82, "refractive_index_at_589_nm_by_polarisation": {"across c": 2.88, "along c": 2.68}, "birefringence_at_long_wavelengths": 0.135, "birefringence_at_589_nm": 0.207, "abbe_number": null, "onset_of_direct_absorption_at_1_per_μm_eV": 2.39, "onset_above_band_gap_eV": 0.55, "onset_of_direct_absorption_at_10_per_μm_eV": 3.24, "direct_absorption_at_589_nm_per_μm": 0, "efficiency_of_an_ideal_solar_cell_0.5_μm_thick_by_direct_absorption_percent": 11.5}, "structure": {"cell": {"a": 3.997, "c": 20.886}, "sites": [["Na", "3a", 0, 0, 0], ["In", "3b", 0, 0, 0.5], ["Se", "6c", 0, 0, 0.2405]], "relaxed_in": "r²SCAN", "starting_structure": "a measured one from the Crystallography Open Database"}, "ground_state": {"method": "r²SCAN", "program": "dft", "energy_above_hull_meV_per_atom": 0, "magnetic_order": "none"}, "notes_on_the_results": {"notes": ["Every transition is moved up by 0.37 eV, which makes the least direct gap 2.11 eV, as in HSE06. The band gap in HSE06 is 1.84 eV, and without phonons nothing is absorbed between the two.", "The transition across r²SCAN's least direct gap, at the zone-boundary point k = (0, 0.5, 1), is forbidden or nearly so: its Kane energy 2|p|²/m is under 0.01 eV. The first transition at that point whose mean Kane energy is 1 eV or more lies 1.60 eV higher.", "Some polarisation reaches 1 per μm at 2.36 eV, and at 2.51 eV all of them do, a spread of 0.15 eV. By axis, it is first reached at 2.36 eV across c and 2.51 eV along c.", "Up to 9 eV, the mean ε₂, smoothed, has peaks of 11 at 4.5 eV, 10 at 5.9 eV and 7.6 at 7.6 eV.", "The mean index rises by 0.2657 from 656 to 486 nm, for an Abbe number of 6.8, which doesn't count, since the crystal absorbs at or near those wavelengths.", "Sunlight (AM1.5G) offers 18.5 mA/cm² above the band gap of 1.84 eV, of which a film 500 nm thick on a mirror, with no reflection at its front, absorbs 8.2 by direct transitions. With only the radiative loss of a perfect absorber with that gap, a film's efficiency would be 11.5%."]}, "run_times": {"this_property": ["HSE06 single point with band energies (4 atoms, 196 k-points, bands at 3 k-points): 15 s on 16 vCPUs (AMD EPYC).", "r²SCAN single point with independent-particle optics, 2 runs (4 atoms, 196 k-points): 6 s (1 k-point for the optics, 8 empty bands) and 57 s (19 empty bands) on 4 vCPUs (AMD EPYC).", "Together these used 8.2 vCPU-minutes."]}}